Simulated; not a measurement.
{"material": "amorphous Si₀.₆Ti₀.₄O₂ on 4H-SiC", "family": "amorphous insulators on GaN and silicon carbide", "design": {"channel": "4H-SiC", "host": "Si", "guest": "Ti", "share": 0.4, "nitrogen": 0}, "what": "one cell of amorphous Si₀.₆Ti₀.₄O₂", "formula": "Ti15O74Si22", "method": "Quenched from the melt with the learned potential PET-MAD, which also gave the vibrations, and relaxed with its cell in r²SCAN (our DFT code). The gap with vibrations is from one snapshot, so its difference from the gap at rest is noisy. A gap is at Γ. It passes over one filled level for every 20 anions, and up to as many empty ones that are spread over fewer than ten atoms. The optical permittivity is from r²SCAN in VASP.", "check_against_measurements": {"summary": "Barriers for holes were compared with 18 photoemission values from three groups, mostly of simple oxides on GaN. A change of insulator within one group's values was 0.63 eV off, against 1.03 eV for predicting no change, but among the metal oxides alone it was hardly better than predicting no change. Barriers for electrons failed the same check (1.6 eV off, no better than no change), and oxynitrides, the interface's own dipole and the other properties are unchecked.", "properties": {"barrier for holes": {"bar": "missed, with an error in a change of 0.63 eV, where 0.5 was allowed and predicting no change gives 1.03", "least_change_taken_as_resolved": "0.65 eV"}}, "failed": {"barrier for electrons": "an error in a change of 1.63 eV, against a bar of 0.50 and 1.60 for predicting no change"}}, "known_limit": "Against 12 measured cases on GaN and SiC, ten of this method's conduction edges were within about 0.8 eV, as often high as low. MgO's was about 3 eV too low, and that of an oxide of Al and Ti 1.5 eV too high. So a change in the barrier for electrons between insulators was no better than predicting none.", "caveats": ["By our own rule, a cell is partly crystallised if its cations' strongest Bragg peak is over half a perfect crystal's. Glassy ones have 0.15 to 0.4 of it, and some lie between.", "The hybrid's gaps of these glasses can miss those of real films by about 2 eV either way. Silica's is 9.9 eV against a measured 8.9 (Afanas'ev and Stesmans, 2000), and MgO's barriers on GaN are 2.3 eV for holes and 0.1 for electrons, against a measured 1.2 and 2.8 (Supardan and colleagues, 2019)."], "quench_ps": 13.8, "partly_crystallised": false, "density_g_cm3": 2.278, "optical_permittivity_zz": 2.547, "gap_ev": {"r2scan": 3.835, "hse06": 5.138, "dielectric_dependent_pbe0": 7.39, "dielectric_dependent_pbe0_with_vibrations": 7.196}, "cations": {"Si": {"anions_around": 4.0, "median_bond_angstrom": 1.624}, "Ti": {"anions_around": 4.333, "median_bond_angstrom": 1.827}}, "largest_force_left_ev_angstrom": 0.051, "structure_from_learned_potential": {"lattice_angstrom": [[12.174, 0.0, 0.0], [0.0, 12.174, 0.0], [0.0, 0.0, 12.174]], "sites_fractional": [["O", 0.6547, 0.6458, 0.7945], ["Si", 0.0215, 0.2191, 0.6884], ["O", 0.1104, 0.2805, 0.3915], ["O", 0.046, 0.6765, 0.448], ["Si", 0.8931, 0.4994, 0.0121], ["O", 0.8531, 0.5909, 0.5229], ["Si", 0.3241, 0.4946, 0.3912], ["O", 0.6449, 0.4457, 0.8579], ["O", 0.4595, 0.8589, 0.2887], ["Ti", 0.9133, 0.0363, 0.8646], ["O", 0.3253, 0.49, 0.5228], ["O", 0.4604, 0.4834, 0.9803], ["O", 0.7636, 0.0936, 0.412], ["Ti", 0.9223, 0.0642, 0.1313], ["O", 0.6417, 0.385, 0.0581], ["O", 0.5131, 0.0797, 0.8746], ["O", 0.9141, 0.1547, 0.9896], ["Ti", 0.7156, 0.4126, 0.1805], ["Si", 0.5508, 0.8934, 0.5977], ["O", 0.108, 0.2797, 0.7627], ["O", 0.1305, 0.3799, 0.1907], ["Si", 0.7293, 0.5456, 0.8348], ["Si", 0.5904, 0.1685, 0.9333], ["O", 0.0208, 0.5327, 0.0234], ["Ti", 0.8735, 0.8693, 0.6478], ["O", 0.5877, 0.6981, 0.3151], ["O", 0.3146, 0.9974, 0.1934], ["O", 0.1442, 0.0584, 0.0771], ["Si", 0.11, 0.985, 0.6157], ["Ti", 0.3645, 0.1004, 0.9096], ["O", 0.1474, 0.9838, 0.4881], ["O", 0.0055, 0.5783, 0.6434], ["O", 0.0597, 0.6989, 0.2139], ["O", 0.2746, 0.541, 0.0933], ["O", 0.8935, 0.2913, 0.3999], ["Ti", 0.7609, 0.8525, 0.0234], ["O", 0.6152, 0.9983, 0.5456], ["Ti", 0.8491, 0.2518, 0.8986], ["O", 0.3013, 0.783, 0.7641], ["Si", 0.8733, 0.6044, 0.6568], ["O", 0.0219, 0.4621, 0.4499], ["Si", 0.2483, 0.9092, 0.4435], ["Ti", 0.1521, 0.4603, 0.0657], ["O", 0.8069, 0.5752, 0.9403], ["O", 0.9918, 0.2939, 0.5841], ["O", 0.9589, 0.1615, 0.2307], ["O", 0.7828, 0.0696, 0.1934], ["Ti", 0.8286, 0.1902, 0.3139], ["Si", 0.527, 0.592, 0.2619], ["O", 0.4415, 0.5377, 0.346], ["O", 0.0536, 0.0999, 0.6432], ["O", 0.4987, 0.7826, 0.8422], ["O", 0.8509, 0.7292, 0.6965], ["Si", 0.4079, 0.982, 0.2865], ["O", 0.8878, 0.3842, 0.9415], ["O", 0.2089, 0.829, 0.3461], ["O", 0.208, 0.478, 0.7457], ["O", 0.8561, 0.9637, 0.9888], ["O", 0.7036, 0.8243, 0.8931], ["O", 0.5125, 0.0615, 0.262], ["O", 0.53, 0.81, 0.4944], ["O", 0.292, 0.1895, 0.8286], ["O", 0.4132, 0.6031, 0.7456], ["Si", 0.313, 0.8737, 0.6682], ["O", 0.8584, 0.7548, 0.0786], ["O", 0.9743, 0.9307, 0.177], ["Si", 0.7154, 0.9801, 0.4574], ["Ti", 0.9984, 0.7946, 0.12], ["Si", 0.5615, 0.4032, 0.9535], ["O", 0.3457, 0.9929, 0.4047], ["O", 0.7322, 0.2813, 0.249], ["O", 0.2195, 0.9667, 0.6906], ["O", 0.2951, 0.3766, 0.3343], ["O", 0.2011, 0.3756, 0.9585], ["O", 0.6635, 0.9055, 0.3555], ["Si", 0.256, 0.1053, 0.1397], ["Ti", 0.3349, 0.4907, 0.6769], ["Si", 0.3914, 0.5801, 0.0433], ["Ti", 0.2364, 0.3391, 0.8135], ["O", 0.2908, 0.9659, 0.9208], ["O", 0.1016, 0.8234, 0.0149], ["O", 0.6268, 0.5061, 0.2478], ["O", 0.2864, 0.829, 0.5447], ["O", 0.4373, 0.9236, 0.6597], ["O", 0.5185, 0.2814, 0.9251], ["O", 0.8093, 0.5158, 0.7323], ["O", 0.8423, 0.4766, 0.1328], ["O", 0.6088, 0.1284, 0.0598], ["O", 0.8425, 0.9673, 0.756], ["Si", 0.9881, 0.5748, 0.5086], ["Si", 0.1901, 0.3087, 0.2876], ["Si", 0.5608, 0.8166, 0.3641], ["Ti", 0.6334, 0.0382, 0.1718], ["O", 0.6351, 0.836, 0.685], ["O", 0.3404, 0.1527, 0.0491], ["O", 0.2344, 0.5834, 0.3454], ["O", 0.0194, 0.8884, 0.6339], ["O", 0.4687, 0.622, 0.1445], ["O", 0.9156, 0.1901, 0.7742], ["Si", 0.6229, 0.7732, 0.8019], ["Si", 0.0061, 0.3302, 0.4568], ["O", 0.0512, 0.9973, 0.8629], ["O", 0.7126, 0.1938, 0.8843], ["Si", 0.3915, 0.7051, 0.8261], ["O", 0.8097, 0.9088, 0.5197], ["Ti", 0.1538, 0.9537, 0.9663], ["Ti", 0.1423, 0.6959, 0.3368], ["O", 0.2289, 0.1927, 0.2346], ["O", 0.3592, 0.6705, 0.9508], ["O", 0.6504, 0.9043, 0.1112], ["O", 0.3729, 0.3645, 0.7379]]}, "structure_after_r2scan": {"lattice_angstrom": [[12.039, -0.082, -0.022], [-0.082, 12.618, 0.186], [-0.022, 0.186, 12.093]], "sites_fractional": [["O", 0.6619, 0.6483, 0.8077], ["Si", 0.025, 0.2136, 0.687], ["O", 0.1087, 0.2838, 0.3932], ["O", 0.0414, 0.6641, 0.4364], ["Si", 0.8979, 0.4875, 0.0151], ["O", 0.8472, 0.5905, 0.5207], ["Si", 0.3205, 0.4954, 0.3858], ["O", 0.6488, 0.4509, 0.8624], ["O", 0.4602, 0.859, 0.282], ["Ti", 0.9102, 0.0373, 0.8576], ["O", 0.3176, 0.4906, 0.5185], ["O", 0.458, 0.4842, 0.974], ["O", 0.7593, 0.0833, 0.4034], ["Ti", 0.9308, 0.0708, 0.1325], ["O", 0.6345, 0.3956, 0.0684], ["O", 0.5148, 0.0937, 0.879], ["O", 0.9207, 0.1553, 0.9866], ["Ti", 0.7153, 0.4107, 0.1895], ["Si", 0.5505, 0.8811, 0.5933], ["O", 0.1067, 0.2695, 0.7699], ["O", 0.1289, 0.3684, 0.1858], ["Si", 0.7353, 0.5479, 0.8407], ["Si", 0.5917, 0.1807, 0.9369], ["O", 0.0274, 0.5202, 0.0227], ["Ti", 0.8788, 0.8682, 0.6473], ["O", 0.5841, 0.6972, 0.3119], ["O", 0.3135, 0.0046, 0.1988], ["O", 0.1388, 0.0669, 0.0853], ["Si", 0.1156, 0.9903, 0.6141], ["Ti", 0.3642, 0.1079, 0.9127], ["O", 0.1492, 0.9826, 0.4847], ["O", 0.0063, 0.5743, 0.6354], ["O", 0.0573, 0.7085, 0.2082], ["O", 0.2794, 0.5297, 0.098], ["O", 0.8898, 0.2806, 0.403], ["Ti", 0.7553, 0.8652, 0.0222], ["O", 0.6172, 0.9833, 0.541], ["Ti", 0.858, 0.2508, 0.8953], ["O", 0.2954, 0.789, 0.7746], ["Si", 0.8756, 0.6073, 0.6533], ["O", 0.0066, 0.4563, 0.4454], ["Si", 0.2458, 0.9028, 0.4462], ["Ti", 0.1578, 0.4506, 0.0634], ["O", 0.8163, 0.5687, 0.9463], ["O", 0.9954, 0.2934, 0.586], ["O", 0.9618, 0.1637, 0.2334], ["O", 0.7867, 0.0749, 0.1873], ["Ti", 0.8267, 0.1857, 0.3117], ["Si", 0.5329, 0.5887, 0.2627], ["O", 0.4421, 0.5349, 0.3441], ["O", 0.0629, 0.1034, 0.6366], ["O", 0.4972, 0.7722, 0.8415], ["O", 0.8608, 0.7286, 0.6899], ["Si", 0.4103, 0.9782, 0.2884], ["O", 0.8883, 0.3787, 0.9433], ["O", 0.2057, 0.8249, 0.3504], ["O", 0.1964, 0.4663, 0.7361], ["O", 0.8551, 0.9711, 0.9865], ["O", 0.6998, 0.8305, 0.8916], ["O", 0.5168, 0.0566, 0.2682], ["O", 0.5252, 0.8036, 0.49], ["O", 0.2984, 0.195, 0.8242], ["O", 0.3933, 0.6093, 0.743], ["Si", 0.311, 0.8732, 0.6727], ["O", 0.8498, 0.7704, 0.0833], ["O", 0.9724, 0.9384, 0.1839], ["Si", 0.7178, 0.9701, 0.4522], ["Ti", 0.9916, 0.8099, 0.1242], ["Si", 0.5619, 0.4084, 0.9561], ["O", 0.3508, 0.9784, 0.409], ["O", 0.7286, 0.2765, 0.2487], ["O", 0.2268, 0.9714, 0.6892], ["O", 0.2923, 0.3806, 0.3323], ["O", 0.2084, 0.3724, 0.9553], ["O", 0.6678, 0.8943, 0.3535], ["Si", 0.2547, 0.1108, 0.1463], ["Ti", 0.3259, 0.4945, 0.6736], ["Si", 0.3939, 0.5739, 0.0432], ["Ti", 0.2372, 0.3375, 0.8109], ["O", 0.288, 0.9781, 0.9259], ["O", 0.0937, 0.8412, 0.0166], ["O", 0.6372, 0.5091, 0.259], ["O", 0.2766, 0.8261, 0.5531], ["O", 0.4395, 0.9129, 0.6583], ["O", 0.5223, 0.2902, 0.9267], ["O", 0.8117, 0.5239, 0.7349], ["O", 0.8473, 0.4633, 0.1374], ["O", 0.6066, 0.1429, 0.0657], ["O", 0.8431, 0.9618, 0.7534], ["Si", 0.981, 0.5667, 0.5015], ["Si", 0.1907, 0.3068, 0.2886], ["Si", 0.5599, 0.8118, 0.3592], ["Ti", 0.6347, 0.0456, 0.1712], ["O", 0.6354, 0.8223, 0.6806], ["O", 0.3365, 0.1584, 0.051], ["O", 0.2329, 0.5832, 0.3361], ["O", 0.0249, 0.896, 0.6389], ["O", 0.4784, 0.6127, 0.1401], ["O", 0.9142, 0.1825, 0.7678], ["Si", 0.6237, 0.7689, 0.8039], ["Si", 0.0015, 0.3278, 0.4563], ["O", 0.0518, 0.0084, 0.8609], ["O", 0.7166, 0.2017, 0.8875], ["Si", 0.3834, 0.704, 0.828], ["O", 0.8181, 0.9078, 0.5159], ["Ti", 0.1495, 0.9682, 0.9721], ["Ti", 0.1419, 0.6946, 0.331], ["O", 0.2332, 0.1943, 0.2424], ["O", 0.3551, 0.6648, 0.9539], ["O", 0.6446, 0.9205, 0.1059], ["O", 0.3739, 0.3764, 0.7396]]}, "run_times": ["r²SCAN and HSE06 on the channel's crystal in our DFT code (8 atoms): 8 s on 16 vCPUs (Intel Xeon).", "melt, quench and vibrations of the glass with PET-MAD, 6 runs (111 atoms): 844 to 1,694 s each on 4 vCPUs (AMD EPYC, Intel Xeon).", "r²SCAN relaxation of the glass in our DFT code, 6 runs (111 atoms): 128 to 650 s each on 16 vCPUs (AMD EPYC).", "levels of the glass in our DFT code, once with HSE06 and twice with dielectric-dependent PBE0, 6 runs (111 atoms): 292 to 588 s each on 16 vCPUs (AMD EPYC, Intel Xeon).", "melt and quench of the insulator on the channel with PET-MAD, 10 runs (285 atoms): 704 to 1,877 s each on 16 vCPUs (AMD EPYC, Intel Xeon).", "r²SCAN relaxation of the stack in our DFT code, 10 runs (381 atoms): 208 to 591 s each on 16 vCPUs (AMD EPYC, Intel Xeon)."]}